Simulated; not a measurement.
{"formula": "RbNa2GeF8", "space_group": "P2/m", "property": "effective masses", "method": {"name": "r²SCAN without spin–orbit coupling or phonons, as the bare bands' conductivity masses, averaged over each edge's carriers at 300 K", "program": "The DFT code and BoltzTraP2 26.3.1"}, "notes": ["A carrier's mass is the harmonic mean over directions.", "The distance to the next band is the least at one k-point, among the states within 0.1 eV of the edge.", "The moments are held in their order, which a real crystal may have lost at 300 K. Another order, even of nearly the same energy, can halve or double a heavy mass.", "Values are capped at 50 mₑ. A heavier mass is only rough, and the interpolation's noise can make it far too light.", "The remaining notes are on the crystal's structure and ground state.", "Where the moments lie on non-metals, the gap in r²SCAN can be far narrower than a hybrid functional's.", "r²SCAN can choose the wrong magnetic order, or give one to a crystal that really has none."], "caution": "Some of these results are doubtful; see the notes after them.", "values": {"electron_mass_mₑ": 16, "electron_masses_by_direction_mₑ": {"at 4° from [101]": 6.2, "at 3° from [10−1]": 45, "along b": "over 50"}, "electron_density_of_states_mass_mₑ": 17, "effective_density_of_conduction_states_at_300_K_per_cm3": 1.8e+21, "distance_to_the_next_conduction_band_of_its_spin_eV": 4.61, "hole_mass_mₑ": 29, "hole_masses_by_direction_mₑ": {"at 15° from c": 15, "at 15° from the normal to the bc plane": 28, "along b": "over 50"}, "hole_density_of_states_mass_mₑ": 24, "effective_density_of_valence_states_at_300_K_per_cm3": 3e+21, "distance_to_the_next_valence_band_of_its_spin_eV": 0.0}, "structure": {"cell": {"a": 4.835, "b": 7.569, "c": 4.95, "beta": 90.86}, "sites": [["Rb", "1a", 0, 0, 0], ["Na", "2l", 0.5, 0.2873, 0.5], ["Ge", "1b", 0, 0.5, 0], ["F", "2m", 0.2996, 0, 0.4866], ["F", "2n", 0.239, 0.5, 0.2845], ["F", "4o", 0.2015, 0.3293, 0.8416]], "relaxed_in": "r²SCAN", "starting_structure": "a calculated one from the Alexandria database"}, "ground_state": {"method": "r²SCAN", "program": "dft", "energy_above_hull_meV_per_atom": 32, "magnetic_order": "antiferromagnetic"}, "notes_on_the_results": {"notes": ["Electrons: 6.18 mₑ at 4° from [101], 44.8 at 3° from [10−1] and 14000 along b, with a harmonic mean of 16.3. Their density-of-states mass, with all bands and valleys, is 17.1 mₑ. At the edge's own wavevector, the next band of its spin lies 5.79 eV higher. Among the states within 0.1 eV of the edge, that vertical distance falls to about 4.61 eV.", "Holes: 15.3 mₑ at 15° from c, 28.0 at 15° from the normal to the bc plane and 510 along b, with a harmonic mean of 29.1. Their density-of-states mass, with all bands and valleys, is 24.1 mₑ. At the edge's own wavevector, the next band of its spin lies 0.12 eV lower. Among the states within 0.1 eV of the edge, that vertical distance falls to zero.", "The gap of these bands, 2.40 eV, is well under HSE06's, 4.36, so their edges may be other states than the real ones, or have other shapes.", "The magnetic cell is twice as large as the crystal's primitive cell. That folds the bands, so the next band can be the same one, brought from another wavevector.", "The remaining notes are on the crystal's structure and ground state.", "The crystal's relaxation began in space group P-1 with 12 atoms in the primitive cell, and ended within 0.03 Å of the higher symmetry of space group P2/m.", "Started from a learned potential's guess instead, DFT relaxes the crystal into another form, with space group P-1 and 14.02 Å³ per atom, which is 9 meV per atom lower, and which the energy above the hull doesn't count."], "on_the_method": {"known_error": "We have no test on magnets or on bands as narrow as its electrons' and holes', whose masses depend strongly on the functional, and whose real carriers often hop as small polarons."}}, "run_times": {"this_property": ["r²SCAN single point with band energies, 5 runs (24 atoms, 108 k-points, spin-polarised): from 11 s (bands at 2 k-points) to 97 s (bands at 320 k-points) on 16 vCPUs, summing to 3.7 min.", "BoltzTraP2, band interpolation and Boltzmann transport (24 atoms, 22 bands, 341 irreducible k-points): 5 s on 4 vCPUs (AMD EPYC).", "Together these used 59 vCPU-minutes."]}}